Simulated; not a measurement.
{"formula": "Sc2WRu3", "space_group": "Cmmm", "property": "relaxed structure and formation energy", "method": {"name": "r²SCAN", "program": "dft", "known_error": "On alloys and other crystals with few anions or none in our tests, it missed measured formation enthalpies by 0.05 eV per atom and volumes by 1.5% on average. Its competing phases and elements may have used any of our builds. Put on one zero, their energies agreed within 0.13 meV per atom in nine of ten, but about one magnetic run in fifty ended in another state."}, "notes": ["A learned potential took the relaxation's first steps, and DFT finished it. No distortion of lower symmetry was looked for, except any that an order of spins or orbitals brings, so the crystal may be unstable against one.", "The values with spin–orbit coupling rest on a further run, with no atom moved. All the others leave it out.", "The hull is built from a list of measured and predicted phases of these elements, in the same method. Most of those were relaxed by a learned potential and then loosely by DFT, which in a few left the potential's cell as it was.", "In our tests the cohesive energies of 22 transition metals missed by 0.4 eV per atom on average, and a compound carries its elements' errors in proportion.", "The states at the Fermi level are averaged over about 0.1 eV.", "A label such as Ru1 counts that element's sites, in the structure's order.", "The formation energy is relative to hcp Sc (ferromagnetic in r²SCAN, unlike the real metal; the moments lower that metal by about 40 meV per Sc atom), bcc W and hcp Ru."], "values": {"formation_energy_eV_per_atom": -0.472, "energy_above_hull_meV_per_atom": 15, "cohesive_energy_eV_per_atom": 6.29, "band_gap_eV": 0.0, "states_at_fermi_level_per_eV_per_atom": 0.26, "unenhanced_sommerfeld_coefficient_mJ_per_K2_per_mol_of_atoms": 0.61, "density_g_per_cm3": 10.13, "volume_Å3_per_atom": 15.76, "magnetic_order": "none", "formation_energy_with_spin_orbit_eV_per_atom": -0.468, "band_gap_with_spin_orbit_eV": 0.0, "states_at_fermi_level_with_spin_orbit_per_eV_per_atom": 0.26, "dimensions_of_bonding": 3, "is_polar": false, "nearest_neighbours_Å": {"W–Ru": 2.63, "Sc–Ru": 2.73}, "neighbours": {"Sc": "8 Ru (2 at 2.73, 4 at 2.75 and 2 at 2.83 Å), 4 Sc (2 at 3.13 and 2 at 3.16 Å) and 2 W at 3.18 Å", "W": "8 Ru (4 at 2.63 and 4 at 2.74 Å), 2 W at 3.13 Å and 4 Sc at 3.18 Å", "Ru1": "4 Sc at 2.73 Å, 4 W at 2.74 Å and 6 Ru (4 at 3.08 and 2 at 3.13 Å)", "Ru2": "2 W at 2.63 Å, 6 Sc (4 at 2.75 and 2 at 2.83 Å) and 4 Ru (2 at 3.08 and 2 at 3.13 Å)"}, "lowest_mixture_of_other_formulas": [{"formula": "Sc3WRu4", "space_group": "R-3m", "share_of_atoms": 0.889, "formation_energy_eV_per_atom": -0.544, "structure_is_by_analogy": true}, {"formula": "WRu3", "space_group": "P6_3/mmc", "share_of_atoms": 0.074, "formation_energy_eV_per_atom": -0.051, "structure_is_from": "the Materials Project"}, {"formula": "W", "share_of_atoms": 0.037}], "energy_above_that_mixture_meV_per_atom": 15}, "structure": {"cell": {"a": 4.502, "b": 13.403, "c": 3.134}, "sites": [["Sc", "4i", 0, 0.3329, 0], ["W", "2a", 0, 0, 0], ["Ru", "2c", 0.5, 0, 0.5], ["Ru", "4j", 0, 0.1571, 0.5]], "relaxed_in": "r²SCAN", "before_relaxation": {"source": "a calculated one from the Alexandria database", "space_group": "Cmmm", "cell": {"a": 4.522, "b": 13.493, "c": 3.148}, "sites": [["Sc", "4i", 0, 0.3329, 0], ["W", "2a", 0, 0, 0], ["Ru", "2c", 0.5, 0, 0.5], ["Ru", "4j", 0, 0.1579, 0.5]]}}, "notes_on_the_results": {"notes": ["Another structure of this formula, one built by analogy with a form of PaSc₂Ru₃, in space group P-3m1, lies 9 meV per atom below the crystal. That structure has a formation energy of −0.481 eV per atom and 15.6 Å³ per atom, and is listed with 6 atoms in its primitive cell. On its own mesh of k-points, that structure's gap is zero in r²SCAN.", "The relaxed crystal is itself among the listed phases, one from Alexandria.", "No lower state came from starting with parallel or opposed spins.", "Its electrons could fill whole bands, but these overlap the next by at least 1.38 eV."]}, "run_times": {"relaxation_and_ground_state": ["The learned potential PET-MAD, first guess at the structure, which DFT may not use (6 atoms): 27 s on 4 vCPUs (AMD EPYC).", "r²SCAN single point, 12 runs: from 5 s (6 atoms, 324 k-points, light settings) to 41 s (12 atoms, 192 k-points, spin-polarised, light settings) on 4 vCPUs, summing to 3.1 min.", "r²SCAN relaxation, 2 runs (6 atoms): 22 s (384 k-points, 6 steps) and 26 s (936 k-points, 4 steps) on 4 vCPUs.", "r²SCAN single point with band energies (6 atoms, 432 k-points, bands at 367 k-points): 15 s on 4 vCPUs (Intel Xeon 6975P-C).", "r²SCAN single point with density of states (6 atoms, 243 k-points, 1,944-point k-mesh for the density of states): 19 s on 4 vCPUs (Intel Xeon Platinum 8259CL).", "r²SCAN+SOC single point with density of states (6 atoms, 243 k-points, 1,944-point k-mesh for the density of states): 63 s on 4 vCPUs (Intel Xeon Platinum 8488C).", "Together these used 24 vCPU-minutes."]}}